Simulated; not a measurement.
{"title": "Co-reactant's ligand exchange, on hydroxylated bixbyite In₂O₃(111), with 3.4 bridging OH per nm²: first GaMe₃ binds at O–H and loses Me as CH₄; and in this step H₂O replaces the grafted group's Me with OH, releasing CH₄", "sort": "co-reactant's ligand exchange", "process": "Steps of this sort occur in a co-reactant's half-cycle of atomic layer deposition. These molecules and this surface are one of many combinations that were calculated for comparison, and need not be a working process.", "equation": "O–GaMe₂* + H₂O → O–GaMe(OH)* + CH₄", "notation": "A star marks what is bound to the surface. The atoms before a grafted atom count the surface's hydrogens that its ligands have taken, and it may be bonded to more. Me is methyl.", "surface": "hydroxylated bixbyite In₂O₃(111), with 3.4 bridging OH per nm², carrying the product of O–H* + GaMe₃ → O–GaMe₂* + CH₄. Its Ga atom is bonded to one O and one OH of the face's own", "molecules": ["GaMe₃, trimethylgallium (TMGa)", "H₂O, water", "CH₄, methane"], "series": [{"series": "on several surfaces: first GaMe₃ binds at X–H and loses Me as CH₄; and in this step H₂O replaces the grafted group's Me with OH, releasing CH₄", "what_changes": "the surface", "here": "hydroxylated bixbyite In₂O₃(111), with 3.4 bridging OH per nm²"}, {"series": "on hydroxylated bixbyite In₂O₃(111), with 3.4 bridging OH per nm²: first MMe₃ binds at O–H and loses Me as CH₄; and in this step H₂O replaces the grafted group's Me with OH, releasing CH₄", "what_changes": "the central atom M", "here": "Ga"}, {"series": "on hydroxylated bixbyite In₂O₃(111), with 3.4 bridging OH per nm²: first GaL₃ binds at O–H and loses L as HL; and in this step H₂O replaces the grafted group's L with OH, releasing HL", "what_changes": "the ligand L", "here": "Me"}], "method": {"slab": "The slab was cut from the bulk crystal, with 3 trilayers, of which the lowest is held. Water was split on it, at places that were sought with the learned potential PET-MAD and ranked in r²SCAN+rVV10. Its back has the same ending, which is held too. The cell has r²SCAN+rVV10's own lattice constants. For this record DFT relaxed all but the 49 held atoms of the slab's 146 (GaIn₄₈C₂H₁₇O₇₈), in a periodic cell of 14.32 by 14.32 Å at 120° (1.78 nm²) that is 27.5 Å high.", "dft": "Plane-wave PAW DFT in our DFT code, with a cutoff of 540 eV (around which the plane waves fade out), the Γ point alone, Gaussian smearing of 0.01 eV and a dipole correction. Each gas is one molecule in a box, at the same cutoff. Structures were converged on r²SCAN+rVV10's own forces, to 0.03 eV/Å unless a doubt says otherwise, by our optimiser, in which a learned potential only chooses the next point. Each energy is then a single point with a search for lower electronic states, magnetic ones included. The values in HSE06-D3(BJ), rev-vdW-DF2, RPBE and ωB97M-V are such single points on r²SCAN+rVV10's structures, and not those methods' own minima or saddles. RPBE has no dispersion term, so can put a state that dispersion binds, as it does a large adsorbed molecule, far too high.", "search": "Paths were searched with the potential PET-MAD (PET-MAD-S 1.6, learned from r²SCAN without spin), with D3(BJ) added. From 6 choices of reacting atoms it relaxed 232 poses with the bonds half made, tried to climb from 33 of them to saddles, and drove the bonds from 20 other starts, and found 45 paths, repeats included. The choices were of these sorts: at the grafted Ga, with the molecule's hydrogen going straight to the Me; at the grafted Ga, with the molecule's proton passed on by an OH bonded to three In; at the grafted Ga, with the molecule's proton passed on by an OH bonded to one Ga and one In. A second learned potential made 157 further searches for saddles and relaxed 200 poses of the adsorbed gas. The path that is given began as the second potential's proposal. 8 of the lowest paths were then tried in DFT. The record gives one that runs downhill from the gas if there is one, and otherwise the lowest, preferring those without side reactions. Each saddle has a negative curvature in DFT, and was followed down on both sides. A lower path, or another reaction altogether, may exist. Any barrier between the gas and the path's start wasn't searched for in DFT.", "zero_point_terms": "They are harmonic, from the vibrations of 16 atoms at and around the reacting bonds, with all the others held. Each is for r²SCAN+rVV10's own states, and needn't suit a method whose value is between others.", "warnings": "The optimiser's points go through the program's interface for dynamics, which can warn of a trajectory's energy whenever the search jumps to an unrelated structure. A real change of electronic state at a given structure shows against its single point, and is then listed as a doubt."}, "known_errors": ["This sort of step missed our check against measurements. Against 4 measured apparent activation energies, of silanes with silica's OH and of water with Al–CH₃, with zero-point terms added, r²SCAN+rVV10 was off by 0.27 eV on average (31% of their mean size), and too low in 2. On the same structures the error was 0.26 eV (30%) in HSE06-D3(BJ), 0.28 eV (33%) in rev-vdW-DF2, 0.48 eV (56%) in RPBE. Of 5 differences over 0.3 eV between those cases, r²SCAN+rVV10 had the right sign in 3, and was off by 0.45 eV (55%) on average. One reference was measured in supercritical CO₂, and one is our slope through two measured rates. No barrier of a metal precursor, or on a nitride, was checked. As a rough test of energies, one molecule's ligand exchanges in r²SCAN+rVV10 released this share of a whole cycle's measured heat, which includes the film's condensation: 72% for Al₂O₃.", "In 97 random steps of this kind, searched with one potential, a second search with twice the tries found a path more than 0.1 eV lower, or one with no barrier, in 16, where barriers averaged 0.9 eV. Three slower ones hadn't ended, and neither search can find a mechanism that wasn't among its routes.", "On our structures, mostly of non-metals, VASP's single points repeated 133 of r²SCAN+rVV10's barriers to 0.008 eV on average (1% of their mean size), and 159 reaction energies to 0.012 eV (1%). A finer k-mesh moved such values by under 0.01 eV on average (under 1%), and by 0.17 eV at most.", "Energies are electronic ones, extrapolated to no smearing, with no zero-point, thermal or entropy terms and no spin–orbit coupling. They hold for this slab and coverage, and the slab's size wasn't varied for this case."], "doubts": ["Some of these results are doubtful; see the notes after them."], "reacting_bonds": {"site_and_mechanism": "at the grafted Ga, with the molecule's proton passed on by an OH bonded to one Ga and one In", "bonds_to_form": ["Ga138–O147", "H148–O130", "H137–C143"], "bonds_to_break": ["O147–H148", "O130–H137", "Ga138–C143"]}, "outcome": "Three saddles were found on the path.", "values": [{"quantity": "barrier", "definition": "The energy of saddle 2 less that of the adsorbed complex. It's the path's largest rise from a minimum to a later saddle. The path itself starts 0.03 eV above the latter, and no barrier between those two was calculated. In HSE06-D3(BJ), rev-vdW-DF2, RPBE and ωB97M-V, another of the path's saddles or minima gives a larger value, which is the one given.", "eV": {"r²SCAN+rVV10": 1.4, "HSE06-D3(BJ)": 1.4, "rev-vdW-DF2": 1.28, "RPBE": 1.34, "ωB97M-V": 1.51}, "agreement": "The slab's 4 methods with dispersion span 0.23 eV, or 16% of r²SCAN+rVV10's value.", "zero_point_term_to_add_eV": {"r²SCAN+rVV10": -0.05}}, {"quantity": "saddle's energy from the gas", "definition": "The energy of saddle 2 less that of the reactants apart. It's negative where the saddle lies below the gas's level. In HSE06-D3(BJ), rev-vdW-DF2, RPBE and ωB97M-V, another of the path's saddles or minima gives a larger value, which is the one given.", "eV": {"r²SCAN+rVV10": 0.25, "HSE06-D3(BJ)": 0.36, "rev-vdW-DF2": 0.34, "RPBE": 0.91, "ωB97M-V": 0.43}, "agreement": "The slab's 4 methods with dispersion agree on the sign, and span 0.18 eV, or 72% of r²SCAN+rVV10's value. RPBE, without dispersion, has the same sign as r²SCAN+rVV10.", "zero_point_term_to_add_eV": {"r²SCAN+rVV10": 0.07}}, {"quantity": "reverse barrier", "definition": "The energy of saddle 2 less that of intermediate 3. It's the largest such rise on the way back from the path's end. In RPBE, another of the path's saddles or minima gives a larger value, which is the one given.", "eV": {"r²SCAN+rVV10": 1.07, "HSE06-D3(BJ)": 1.06, "rev-vdW-DF2": 0.92, "RPBE": 0.78, "ωB97M-V": 1.07}, "agreement": "The slab's 4 methods with dispersion span 0.15 eV, or 14% of r²SCAN+rVV10's value.", "zero_point_term_to_add_eV": {"r²SCAN+rVV10": -0.03}}, {"quantity": "adsorption energy", "definition": "The energy of the adsorbed complex less that of the reactants apart. It's negative where the gas binds, before it reacts. Only places near the reacting sites were searched.", "eV": {"r²SCAN+rVV10": -1.14, "HSE06-D3(BJ)": -1.03, "rev-vdW-DF2": -0.95, "RPBE": -0.43, "ωB97M-V": -1.08}, "agreement": "The slab's 4 methods with dispersion agree on the sign, and span 0.19 eV, or 17% of r²SCAN+rVV10's value. RPBE, without dispersion, has the same sign as r²SCAN+rVV10.", "zero_point_term_to_add_eV": {"r²SCAN+rVV10": 0.13}}, {"quantity": "reaction energy", "definition": "The energy of the products apart less that of the reactants apart. It's negative where the step releases energy. The surface after was relaxed from this path's end, and may not be in its lowest form.", "eV": {"r²SCAN+rVV10": -0.21, "HSE06-D3(BJ)": -0.03, "rev-vdW-DF2": -0.19, "RPBE": -0.1, "ωB97M-V": -0.05}, "agreement": "The slab's 4 methods with dispersion agree on the sign, and span 0.18 eV, or 86% of r²SCAN+rVV10's value. RPBE, without dispersion, has the same sign as r²SCAN+rVV10.", "zero_point_term_to_add_eV": {"r²SCAN+rVV10": -0.01}}, {"quantity": "reaction energy to the lowest product found", "definition": "The same equation's energy, to the lowest product of a separate search over sites and conformers, which a learned potential proposed and DFT relaxed. No path to that product was calculated. This case's series take this value. Its route or site, before it relaxed: at the grafted Ga, with the molecule's proton passed on by an OH bonded to three In. In it O127 is bonded to H148, In108, In117 and In107; Ga138 is bonded to O147, O128, O130 and C143; O147 is bonded to H149 and Ga138; H148 is bonded to O127.", "eV": {"r²SCAN+rVV10": -1.14, "HSE06-D3(BJ)": -1.03, "rev-vdW-DF2": -1.08, "RPBE": -1.09, "ωB97M-V": -1.06}, "agreement": "The slab's 4 methods with dispersion agree on the sign, and span 0.11 eV, or 10% of r²SCAN+rVV10's value. RPBE, without dispersion, has the same sign as r²SCAN+rVV10."}, {"quantity": "reaction energy before anything leaves", "definition": "The energy of the path's end less that of the reactants apart.", "eV": {"r²SCAN+rVV10": -0.45, "HSE06-D3(BJ)": -0.27, "rev-vdW-DF2": -0.33, "RPBE": 0.13, "ωB97M-V": -0.3}, "agreement": "The slab's 4 methods with dispersion agree on the sign, and span 0.18 eV, or 40% of r²SCAN+rVV10's value. RPBE, without dispersion, has the opposite sign to r²SCAN+rVV10.", "zero_point_term_to_add_eV": {"r²SCAN+rVV10": 0.05}}, {"quantity": "desorption energy of what leaves", "definition": "The energy of the products apart less that of the path's end. It includes the surface's relaxation afterwards, and no barrier to it was searched for.", "eV": {"r²SCAN+rVV10": 0.24, "HSE06-D3(BJ)": 0.24, "rev-vdW-DF2": 0.14, "RPBE": -0.23, "ωB97M-V": 0.25}, "agreement": "The slab's 4 methods with dispersion agree on the sign, and span 0.11 eV, or 46% of r²SCAN+rVV10's value. RPBE, without dispersion, has the opposite sign to r²SCAN+rVV10.", "zero_point_term_to_add_eV": {"r²SCAN+rVV10": -0.06}}], "rate_constants": {"about": "log₁₀ of rates in s⁻¹ over one saddle at one site, by harmonic transition-state theory. Each takes its method's energies, and r²SCAN+rVV10's quantum vibrations of the atoms that the zero-point terms cover, with those under 50 cm⁻¹ raised to that. The spread is that of the methods with dispersion. It isn't the whole error, since tunnelling, other paths, anharmonic motion and the other atoms' entropy are left out. None is given where a barrier is too low for the theory, or from a molecule that the method binds by under 3kT. They haven't been checked against measurements, and aren't rates of growth or etching.", "tables": [{"of": "From the gas over saddle 2. It's for a free site and an ideal gas at 1 Torr, and holds while adsorbed molecules mostly desorb again. None is given where they would mostly fill the site. In rev-vdW-DF2, RPBE and ωB97M-V another saddle or minimum gives a larger rise, so there the step is probably slower.", "rates": [{"celsius": 200, "log10_per_second": {"r²SCAN+rVV10": -1.0, "HSE06-D3(BJ)": -2.0, "rev-vdW-DF2": -1.1, "RPBE": -4.1, "ωB97M-V": -1.7}, "spread_in_decades": 1.0}, {"celsius": 300, "log10_per_second": {"r²SCAN+rVV10": -0.4, "HSE06-D3(BJ)": -1.2, "rev-vdW-DF2": -0.5, "RPBE": -2.9, "ωB97M-V": -1.0}, "spread_in_decades": 0.8}, {"celsius": 400, "log10_per_second": {"r²SCAN+rVV10": 0.1, "HSE06-D3(BJ)": -0.6, "rev-vdW-DF2": 0.0, "RPBE": -2.1, "ωB97M-V": -0.4}, "spread_in_decades": 0.7}]}, {"of": "From the adsorbed complex over saddle 2. The molecule can desorb instead, so this doesn't rank gases by how readily they react. In rev-vdW-DF2, RPBE and ωB97M-V another saddle or minimum gives a larger rise, so there the step is probably slower.", "rates": [{"celsius": 100, "log10_per_second": {"r²SCAN+rVV10": -4.9, "HSE06-D3(BJ)": -4.6, "rev-vdW-DF2": -2.4, "RPBE": 0.8, "ωB97M-V": -4.9}, "spread_in_decades": 2.5}, {"celsius": 200, "log10_per_second": {"r²SCAN+rVV10": -0.9, "HSE06-D3(BJ)": -0.7, "rev-vdW-DF2": 1.0, "RPBE": 3.6, "ωB97M-V": -1.0}, "spread_in_decades": 2.0}, {"celsius": 300, "log10_per_second": {"r²SCAN+rVV10": 1.6, "HSE06-D3(BJ)": 1.8, "rev-vdW-DF2": 3.3, "RPBE": 5.4, "ωB97M-V": 1.6}, "spread_in_decades": 1.7}, {"celsius": 400, "log10_per_second": {"r²SCAN+rVV10": 3.4, "HSE06-D3(BJ)": 3.6, "rev-vdW-DF2": 4.8, "RPBE": 6.6, "ωB97M-V": 3.4}, "spread_in_decades": 1.4}]}, {"of": "Backwards from intermediate 3 over saddle 2. The molecule can desorb instead, so this doesn't rank gases by how readily they react. In RPBE another saddle or minimum gives a larger rise, so there the step is probably slower.", "rates": [{"celsius": 100, "log10_per_second": {"r²SCAN+rVV10": -0.8, "HSE06-D3(BJ)": -0.7, "rev-vdW-DF2": 1.2, "RPBE": null, "ωB97M-V": -0.8}, "spread_in_decades": 2.0}, {"celsius": 200, "log10_per_second": {"r²SCAN+rVV10": 2.2, "HSE06-D3(BJ)": 2.3, "rev-vdW-DF2": 3.9, "RPBE": null, "ωB97M-V": 2.3}, "spread_in_decades": 1.7}, {"celsius": 300, "log10_per_second": {"r²SCAN+rVV10": 4.2, "HSE06-D3(BJ)": 4.3, "rev-vdW-DF2": 5.6, "RPBE": null, "ωB97M-V": 4.3}, "spread_in_decades": 1.4}, {"celsius": 400, "log10_per_second": {"r²SCAN+rVV10": 5.6, "HSE06-D3(BJ)": 5.7, "rev-vdW-DF2": 6.8, "RPBE": null, "ωB97M-V": 5.7}, "spread_in_decades": 1.2}]}]}, "notes": ["Where two minima follow each other on the path, the saddle between them wasn't located. They can differ in conformation or in bonding."], "states": {"about": "All of these are r²SCAN+rVV10's, unless a key names another method. An atom's number is its place in the cell, and a bonded neighbour is any atom within about 1.3 times the sum of the covalent radii, which at a saddle can be a mere contact. Energies count from the surface before the step, with any arriving gas far away. An imaginary wavenumber is from DFT's curvature along a direction that the optimiser's model gave, so its size is a lower limit. Stiff vibrations are the harmonic ones above 1300 cm⁻¹, of the atoms around the reacting bonds alone. A slab's gap and edges are those of the whole thin slab at its k-points, surface states and underside included, so they aren't the material's own. Where a molecule has no bound empty level, its LUMO is a state of its box. The dipole is the whole cell's, and is positive where its positive end is on top.", "in_order": [{"state": "the surface before the step", "is": "a minimum", "lengths_Å": {"H137–C143": 3.83, "O130–H137": 0.96, "Ga138–C143": 1.95}, "bonded_neighbours_Å": {"O130": "H137 0.96, Ga138 1.98, In115 2.18", "H137": "O130 0.96", "Ga138": "O128 1.92, O130 1.98, C143 1.95, C139 1.97", "C143": "H144 1.09, H146 1.09, H145 1.09, Ga138 1.95"}, "bader_charges_e": {"O130": -1.25, "H137": 0.57, "Ga138": 1.54, "C143": -0.42}, "gap_eV": {"r²SCAN+rVV10": 1.71, "HSE06-D3(BJ)": 2.6}, "band_edges_from_the_vacuum_eV": {"r²SCAN+rVV10": {"highest_filled": -6.08, "lowest_empty": -4.37}, "HSE06-D3(BJ)": {"highest_filled": -6.68, "lowest_empty": -4.09}}, "dipole_e_Å": -0.37}, {"state": "the arriving gas", "is": "a molecule of H₂O", "lengths_Å": {"O147–H148": 0.96}, "stiff_vibrations_per_cm": [1642, 3811, 3913], "bonded_neighbours_Å": {"O147": "H148 0.96, H149 0.96", "H148": "O147 0.96"}, "bader_charges_e": {"O147": -1.13, "H148": 0.57}, "homo_lumo_gap_eV": {"r²SCAN+rVV10": 7.22, "HSE06-D3(BJ)": 7.97}}, {"state": "the adsorbed complex", "is": "a minimum off the path, the lowest that was found with the gas whole, which may lie at another site", "energy_eV": -1.14, "lengths_Å": {"O147–H148": 0.99, "O147–In104": 2.29, "H148–O130": 1.71}, "bonded_neighbours_Å": {"In104": "O99 2.13, O119 2.15, O101 2.19, O96 2.21, O80 2.22, O147 2.29", "O130": "H137 0.96, Ga138 2.02, In115 2.25", "O147": "H149 0.97, H148 0.99, In104 2.29", "H148": "O147 0.99"}, "bader_charges_e": {"In104": 1.95, "O130": -1.26, "O147": -1.23, "H148": 0.64, "sum over the atoms from the gas": 0.02}, "gap_eV": {"r²SCAN+rVV10": 1.76, "HSE06-D3(BJ)": 2.73}, "dipole_e_Å": -0.19, "other_bonds_since_the_reactants": "In104–O147 formed"}, {"state": "the path's start", "is": "a minimum", "energy_eV": -1.11, "lengths_Å": {"Ga138–O147": 4.32, "H148–O130": 1.61, "H137–C143": 3.96, "O147–H148": 1.01, "O130–H137": 0.97, "Ga138–C143": 1.95}, "other_bonds_since_the_reactants": "In109–O147 formed"}, {"state": "saddle 1", "is": "a saddle", "energy_eV": -0.57, "lengths_Å": {"Ga138–O147": 3.71, "H148–O130": 1.02, "H137–C143": 4.02, "O147–H148": 1.58, "O130–H137": 1.01, "Ga138–C143": 1.95}, "angles_deg": {"H148–O147–Ga138": 36, "C143–Ga138–O147": 74, "O147–H148–O130": 162, "H137–O130–H148": 103, "O130–H137–C143": 21, "Ga138–C143–H137": 35}, "imaginary_wavenumber_per_cm": 52, "bonded_neighbours_Å": {"O130": "H137 1.01, H148 1.02, Ga138 2.03", "H137": "O130 1.01", "Ga138": "O128 1.91, O130 2.03, C143 1.95, C139 1.97", "C143": "H146 1.09, H144 1.09, H145 1.09, Ga138 1.95", "O147": "H149 0.96, In109 2.20", "H148": "O130 1.02"}, "bader_charges_e": {"O130": -1.29, "H137": 0.64, "Ga138": 1.55, "C143": -0.42, "O147": -1.25, "H148": 0.64}, "gap_eV": {"r²SCAN+rVV10": 1.78, "HSE06-D3(BJ)": 2.75}, "dipole_e_Å": -0.3, "other_bonds_since_the_reactants": "In109–O147 formed, and In115–O130 parted"}, {"state": "intermediate 1", "is": "a minimum", "energy_eV": -0.58, "lengths_Å": {"Ga138–O147": 3.62, "H148–O130": 1.0, "H137–C143": 4.01, "O147–H148": 1.71, "O130–H137": 1.01, "Ga138–C143": 1.96}, "other_bonds_since_the_reactants": "In109–O147 and In115–O147 formed, and In115–O130 parted"}, {"state": "saddle 2", "is": "a saddle", "energy_eV": 0.25, "lengths_Å": {"Ga138–O147": 2.63, "H148–O130": 1.0, "H137–C143": 2.99, "O147–H148": 1.61, "O130–H137": 0.96, "Ga138–C143": 1.95}, "angles_deg": {"H148–O147–Ga138": 65, "C143–Ga138–O147": 98, "O147–H148–O130": 150, "H137–O130–H148": 106, "O130–H137–C143": 90, "Ga138–C143–H137": 66}, "imaginary_wavenumber_per_cm": 142, "bonded_neighbours_Å": {"O130": "H137 0.96, H148 1.00, Ga138 2.34", "H137": "O130 0.96", "Ga138": "O128 1.92, O130 2.34, C143 1.95, C139 1.96", "C143": "H144 1.09, H145 1.09, H146 1.09, Ga138 1.95", "O147": "H149 0.96, In115 2.14", "H148": "O130 1.00"}, "bader_charges_e": {"O130": -1.21, "H137": 0.57, "Ga138": 1.52, "C143": -0.42, "O147": -1.24, "H148": 0.64}, "gap_eV": {"r²SCAN+rVV10": 1.75, "HSE06-D3(BJ)": 2.72}, "dipole_e_Å": -0.28, "other_bonds_since_the_reactants": "In115–O147 formed, and In115–O130 parted"}, {"state": "intermediate 2", "is": "a minimum", "energy_eV": -0.78, "lengths_Å": {"Ga138–O147": 2.0, "H148–O130": 0.98, "H137–C143": 6.13, "O147–H148": 1.88, "O130–H137": 0.97, "Ga138–C143": 1.95}, "other_bonds_since_the_reactants": "In114–O130 and In115–O147 formed, and In115–O130 and O130–Ga138 parted"}, {"state": "intermediate 3", "is": "a minimum", "energy_eV": -0.82, "lengths_Å": {"Ga138–O147": 1.96, "H148–O130": 0.96, "H137–C143": 2.92, "O147–H148": 3.68, "O130–H137": 1.01, "Ga138–C143": 1.96}, "bonded_neighbours_Å": {"O130": "H148 0.96, H137 1.01, In104 2.38", "H137": "O130 1.01", "Ga138": "O128 1.93, O147 1.96, C143 1.96, C139 1.97", "C143": "H144 1.09, H146 1.09, H145 1.09, Ga138 1.96", "O147": "H149 0.97, Ga138 1.96, In115 2.19", "H148": "O130 0.96"}, "bader_charges_e": {"O130": -1.23, "H137": 0.64, "Ga138": 1.55, "C143": -0.41, "O147": -1.27, "H148": 0.59}, "gap_eV": {"r²SCAN+rVV10": 1.73, "HSE06-D3(BJ)": 2.64}, "dipole_e_Å": -0.33, "other_bonds_since_the_reactants": "In104–O130 and In115–O147 formed, and In115–O130 and O130–Ga138 parted"}, {"state": "saddle 3", "is": "a saddle", "energy_eV": 0.17, "lengths_Å": {"Ga138–O147": 1.89, "H148–O130": 0.96, "H137–C143": 1.34, "O147–H148": 3.29, "O130–H137": 1.33, "Ga138–C143": 2.16}, "angles_deg": {"H148–O147–Ga138": 93, "C143–Ga138–O147": 110, "O147–H148–O130": 40, "H137–O130–H148": 110, "O130–H137–C143": 168, "Ga138–C143–H137": 76}, "imaginary_wavenumber_per_cm": 1065, "bonded_neighbours_Å": {"O130": "H148 0.96, In104 2.23", "H137": "C143 1.34", "Ga138": "O128 1.86, O147 1.89, C139 1.95, C143 2.16", "C143": "H144 1.09, H145 1.10, H146 1.10, H137 1.34, Ga138 2.16", "O147": "H149 0.98, Ga138 1.89, In115 2.20", "H148": "O130 0.96"}, "bader_charges_e": {"O130": -1.21, "H137": 0.45, "Ga138": 1.64, "C143": -0.53, "O147": -1.28, "H148": 0.56}, "gap_eV": {"r²SCAN+rVV10": 1.78, "HSE06-D3(BJ)": 2.75}, "dipole_e_Å": 0.02, "other_bonds_since_the_reactants": "In104–O130 and In115–O147 formed, and In115–O130 and O130–Ga138 parted"}, {"state": "the path's end", "is": "a minimum", "energy_eV": -0.45, "lengths_Å": {"Ga138–O147": 1.82, "H148–O130": 0.96, "H137–C143": 1.1, "O147–H148": 2.96, "O130–H137": 2.4, "Ga138–C143": 2.81}, "bonded_neighbours_Å": {"O130": "H148 0.96, In104 2.14", "H137": "C143 1.10", "Ga138": "O128 1.80, O147 1.82, C139 1.93", "C143": "H144 1.09, H145 1.09, H146 1.09, H137 1.10", "O147": "H149 1.07, Ga138 1.82, In115 2.21", "H148": "O130 0.96"}, "bader_charges_e": {"O130": -1.23, "H137": 0.02, "Ga138": 1.64, "C143": -0.06, "O147": -1.29, "H148": 0.54}, "gap_eV": {"r²SCAN+rVV10": 1.76, "HSE06-D3(BJ)": 2.73}, "dipole_e_Å": 0.07, "other_bonds_since_the_reactants": "In104–O130 and In115–O147 formed, and In115–O130 and O130–Ga138 parted"}, {"state": "the surface after the step", "is": "a minimum", "lengths_Å": {"Ga138–O147": 1.81, "H148–O130": 0.96, "O147–H148": 3.02}, "stiff_vibrations_per_cm": [1315, 1446, 1455, 2009, 3044, 3132, 3151, 3826], "bonded_neighbours_Å": {"O130": "H148 0.96, In104 2.15", "Ga138": "O128 1.80, O147 1.81, C139 1.92", "O147": "H149 1.07, Ga138 1.81, In115 2.22", "H148": "O130 0.96"}, "bader_charges_e": {"O130": -1.23, "Ga138": 1.6, "O147": -1.28, "H148": 0.54}, "gap_eV": {"r²SCAN+rVV10": 1.76, "HSE06-D3(BJ)": 2.72}, "band_edges_from_the_vacuum_eV": {"r²SCAN+rVV10": {"highest_filled": -5.75, "lowest_empty": -3.99}, "HSE06-D3(BJ)": {"highest_filled": -6.41, "lowest_empty": -3.69}}, "dipole_e_Å": 0.01, "other_bonds_since_the_reactants": "In104–O130 and In115–O147 formed, and In115–O130 and O130–Ga138 parted"}, {"state": "the leaving gas", "is": "a molecule of CH₄", "lengths_Å": {"H137–C143": 1.09}, "bonded_neighbours_Å": {"H137": "C143 1.09", "C143": "H146 1.09, H137 1.09, H145 1.09, H144 1.09"}, "bader_charges_e": {"H137": 0.0, "C143": 0.02}, "homo_lumo_gap_eV": {"r²SCAN+rVV10": 9.74, "HSE06-D3(BJ)": 10.18}}]}, "structures": {"about": "Positions in Å of the reacting groups and the atoms that hold them, with the vacuum along +z. The slab is periodic in its plane, so two bonded atoms may be printed a cell apart. The minima and saddles are r²SCAN+rVV10's.", "the path's start": "In104 2.09 9.08 13.93; In109 0.00 12.45 14.29; In115 3.84 12.61 14.35; O128 5.55 11.41 15.31; O130 3.31 12.43 16.53; H137 3.41 13.38 16.68; Ga138 4.98 11.49 17.13; C139 6.00 12.88 18.09; C143 4.46 9.73 17.77; H144 3.82 9.81 18.65; H145 3.93 9.16 17.00; H146 5.34 9.15 18.05; O147 0.75 11.99 16.39; H148 1.73 12.15 16.53; H149 0.27 12.58 16.98", "saddle 1": "In104 2.10 9.06 13.92; In109 0.13 12.42 14.36; In115 3.79 12.57 14.30; O128 5.43 11.52 15.36; O130 3.63 13.07 17.13; H137 3.77 13.87 16.55; Ga138 5.10 11.67 17.24; C139 6.52 12.68 18.15; C143 4.13 10.08 17.84; H144 3.37 10.35 18.57; H145 3.66 9.57 17.00; H146 4.81 9.36 18.31; O147 1.66 11.98 15.88; H148 2.74 12.68 16.79; H149 1.44 11.20 16.40", "saddle 2": "In104 2.10 9.08 13.92; In109 -0.02 12.48 14.22; In115 3.79 12.59 14.45; O128 5.55 11.42 15.36; O130 3.63 12.21 18.68; H137 3.28 11.50 19.23; Ga138 5.28 11.35 17.26; C139 6.41 12.77 18.01; C143 4.95 9.50 17.76; H144 4.97 9.38 18.85; H145 3.98 9.16 17.40; H146 5.70 8.84 17.32; O147 2.91 11.92 16.28; H148 3.07 12.21 17.85; H149 2.68 10.98 16.20", "saddle 3": "In104 2.11 9.12 14.07; In109 -0.06 12.48 14.18; In115 3.80 12.62 14.36; O128 5.58 11.35 15.36; O130 2.09 9.75 16.21; H137 3.27 9.61 16.81; Ga138 4.75 11.30 17.02; C139 5.64 12.11 18.55; C143 4.37 9.23 17.49; H144 4.20 9.23 18.56; H145 4.07 8.26 17.06; H146 5.45 9.19 17.29; O147 3.16 12.13 16.41; H148 1.40 9.38 16.77; H149 2.49 11.42 16.36", "the path's end": "In104 2.09 9.13 14.11; In109 -0.08 12.48 14.16; In115 3.77 12.60 14.37; O128 5.68 11.37 15.42; O130 1.85 9.83 16.13; H137 3.86 9.28 17.32; Ga138 4.85 11.49 17.01; C139 5.58 11.82 18.77; C143 4.75 8.76 17.68; H144 4.89 8.92 18.75; H145 4.56 7.71 17.47; H146 5.66 9.02 17.13; O147 3.19 11.90 16.39; H148 0.92 10.00 16.31; H149 2.57 11.03 16.30"}, "notes_on_the_results": {"doubts": ["In the adsorbed complex, from which the barrier counts, the gas is bonded to In104 and not to the reacting site. By the saddle that hold has given way to In115–O147, and the value includes that change."]}, "run_times": ["search for the lowest product with the learned potential PET-MAD and D3(BJ), 2 runs (149 to 151 atoms): 630 to 968 s each on 16 vCPUs (AMD EPYC).", "first guesses at the step's saddles with the learned potential PET-MAD and D3(BJ), 2 runs (149 to 151 atoms): 649 to 810 s each on 16 vCPUs (AMD EPYC).", "relaxations with a learned potential, and not DFT, 3 runs (144 to 149 atoms): 41 to 54 s each on one shared H100.", "checks of the proposed structures with the learned potential PET-MAD and D3(BJ), 3 runs (149 to 151 atoms): 53 to 379 s each on 8 vCPUs (AMD EPYC).", "r²SCAN+rVV10 relaxation in our DFT code, with the learned potential PET-MAD choosing the steps, 15 runs (138 to 149 atoms): 49 to 409 s each on 16 vCPUs (AMD EPYC, Intel Xeon).", "r²SCAN+rVV10 single point in our DFT code, with a search for lower electronic states, 23 runs (138 to 149 atoms): 71 to 814 s each on 16 vCPUs (AMD EPYC, Intel Xeon).", "r²SCAN+rVV10 relaxation of a molecule in our DFT code, with the learned potential PET-MAD choosing the steps, 4 runs (3 to 13 atoms): 12 to 44 s each on 8 vCPUs (AMD EPYC, Intel Xeon).", "r²SCAN+rVV10 single point of a molecule in our DFT code, with a search for lower electronic states, 4 runs (3 to 13 atoms): 15 to 126 s each on 8 vCPUs (AMD EPYC, Intel Xeon).", "search for the step's paths with the learned potential PET-MAD and D3(BJ) (149 atoms): 8,307 s on 16 vCPUs (AMD EPYC).", "searches for saddles and their ends with a learned potential, and not DFT, 3 runs (149 atoms): 31 to 282 s each on one shared H100.", "turning groups about their bonds, with no energies: 3 s on 4 vCPUs (AMD EPYC).", "r²SCAN+rVV10 search for saddles and their ends in our DFT code, with the learned potential PET-MAD choosing the steps (149 atoms): 6,841 s on 16 vCPUs (Intel Xeon).", "rev-vdW-DF2 single point in our DFT code, with a search for lower electronic states, 3 runs (144 to 149 atoms): 75 to 214 s each on 16 vCPUs (AMD EPYC, Intel Xeon).", "RPBE single point in our DFT code, with a search for lower electronic states, 3 runs (144 to 149 atoms): 153 to 240 s each on 16 vCPUs (AMD EPYC, Intel Xeon).", "HSE06-D3(BJ) single point in our DFT code, with a search for lower electronic states, 3 runs (144 to 149 atoms): 19 to 23 s each on one H100.", "ωB97M-V single point in our DFT code, with a search for lower electronic states, 3 runs (144 to 149 atoms): 39 to 42 s each on one H100.", "rev-vdW-DF2 single point of a molecule in our DFT code, with a search for lower electronic states, 2 runs (3 to 5 atoms): 11 to 42 s each on 8 vCPUs (AMD EPYC, Intel Xeon).", "RPBE single point of a molecule in our DFT code, with a search for lower electronic states, 2 runs (3 to 5 atoms): 6 to 27 s each on 8 vCPUs (AMD EPYC, Intel Xeon).", "HSE06-D3(BJ) single point of a molecule in our DFT code, with a search for lower electronic states, 2 runs (3 to 5 atoms): 12 to 21 s each on 8 vCPUs (AMD EPYC, Intel Xeon).", "ωB97M-V single point of a molecule in our DFT code, with a search for lower electronic states, 2 runs (3 to 5 atoms): 34 to 123 s each on 8 vCPUs (AMD EPYC, Intel Xeon).", "rev-vdW-DF2 single points on 6 structures in our DFT code, with a search for lower electronic states (149 atoms): 741 s on 16 vCPUs (AMD EPYC).", "RPBE single points on 6 structures in our DFT code, with a search for lower electronic states (149 atoms): 328 s on 16 vCPUs (AMD EPYC).", "HSE06-D3(BJ) single points on 6 structures in our DFT code, with a search for lower electronic states (149 atoms): 153 s on one H100.", "ωB97M-V single points on 6 structures in our DFT code, with a search for lower electronic states (149 atoms): 280 s on one H100.", "r²SCAN+rVV10 force constants by finite differences in our DFT code, 8 runs (144 to 149 atoms): 1,374 to 4,476 s each on 16 vCPUs (AMD EPYC, Intel Xeon, Intel Xeon 6975P-C).", "r²SCAN+rVV10 force constants by finite differences in our DFT code, 2 runs (3 to 5 atoms): 35 to 238 s each on 8 vCPUs (AMD EPYC, Intel Xeon)."]}